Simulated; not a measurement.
{"step": "Si3H8* → SiH3SiHSiH3* + H*", "covered_by": "N(CH3)2*, 6 in the cell, or 3.9 a nm²", "face": "NbSi₂(10-12)", "about": "Part of a network of reactions for the thermal atomic layer deposition of NbSi2 on itself. The slab was cut from the crystal at rev-vdW-DF2's lattice (a = 4.810, c = 6.607 Å), and is 7.6 Å thick, with its lowest 52% of atoms held and Si outermost. In rev-vdW-DF2 it had the lowest surface energy, by only 1 to 3%, of 24 endings of 6 low-index faces that aren't polar, each in its smallest cell, at chemical potentials midway between those of the film's equilibria with its two neighbouring solids. In rev-vdW-DF2's tests of this slab with Cl, CO and an adatom, a finer k-mesh than the energies' moved an energy of adsorption by up to 0.006 eV (0.5%), a wider cell (where the site was the same) by 0.01 eV (1.0%), and more held layers by 0.03 eV (2.5%), where the percentages are of those energies' mean size.", "method": "Plane-wave PAW DFT in our DFT code. rev-vdW-DF2 made the structures and vibrations, from starts that learned potentials proposed, and r²SCAN+rVV10, optB88-vdW and RPBE are single points on those structures. optB88-vdW is close kin to rev-vdW-DF2, so their agreement shows little. RPBE has no dispersion, so it binds large fragments too weakly, to the slab and to each other. A star marks what is adsorbed. Energies are electronic, with no zero-point energy unless they say so. PET-MAD ran with D3 dispersion. The slab is Nb27Si60, with its lowest 45 atoms held, in a cell of 1.53 nm² by 25 Å, with a dipole correction. Its k-mesh is 2×2 shifted for structures and 3×3 shifted for energies, which are extrapolated from a Gaussian smearing of 0.2 eV. Each energy had a search for lower electronic states. rev-vdW-DF2's also tested for a magnet, and the other methods have spin only where it found one. In a bond or a structure the slab's atoms are marked (s) and the layer's (l), and z is from the slab's highest atom under the layer alone. Atoms count as bonded within 1.22 times the sum of their covalent radii plus 0.1 Å, and hollows of different stacking aren't told apart. Wavenumbers are with the slab held still, so by the reduced mass the stretch of a bond to one of its atoms is too low, by up to about half where that atom is much the lighter. The layer is held still too, so the stretch of a heavy atom's bond to one of its light atoms can be several times too low. The layer's copies are spectators, and whatever the equation names is added to them. Every structure has that same count, which stay whole on the slab but are arranged anew, and its energy is taken against the layer alone, as its own search arranged it, which needn't be the lowest way. What is added can squeeze the spectators into the rest of a small cell, which can cost more than on a wide face at this coverage. Only a metal atom that is added, bare or in a complex, may bond to spectators, and not if one of its ligands is their like. Any other bond to one counts as another species, and so as another step. Whether such a layer would form, or last at a process's temperature, isn't tested here. Each reactant and product is at its lowest found, in a cell of its own with the whole layer. But Si3H8* was sought by landing the free molecule, so a lower form may lie behind a barrier. A path may pass through such a form, and the values still count from the given one.", "the_layer_alone_in_rev-vdW-DF2": {"copies_by_their_bonds": {"N to 1 Nb and 1 Si": 3, "N to 1 Si": 3}}, "search": "The learned potential PET-MAD began 18 scans and 40 guesses with the bonds half made, tried tops in 64 further arrangements of the spectators, and refined the lowest. DFT tried 1 of its lowest paths, and a lower one may exist. Moves between sites, of the spectators too, are taken to be faster than the step.", "known_errors": ["Against 15 barriers of small molecules on Ru, Rh, Ir and NiAl, derived from measurements (three are those of functionals that match molecular beams, one of them RPBE), the mean absolute error was 0.41 eV (46% of the mean size) in rev-vdW-DF2, 0.50 (55%) in r²SCAN+rVV10, 0.35 (39%) in optB88-vdW and 0.16 (18%) in RPBE. On average rev-vdW-DF2 put the 7 from the gas 0.56 eV (77%) too low, the 5 splittings on the surface 0.29 eV (31%) too low and the 3 recombinations 0.28 eV (22%) too high. In rev-vdW-DF2, 29 differences between them of over 0.2 eV (0.87 on average) were 58% off, and 86% had the right sign. So rev-vdW-DF2 missed our pass mark (0.2 eV and 25%, with differences under 50% off and 85% right in sign). RPBE met it. Trends between faces are barely tested. No measured case had a halogen, a precursor or a large ligand, or was on Mo or a silicide.", "That check is of clean faces. Among spectators only two values were checked, water's binding among O on Ru and CO's barrier to burning among O on Rh (with 0.44 of a layer, against the measured 0.5), and the mean absolute error was 0.18 eV (20% of the mean size) in rev-vdW-DF2, 0.33 (37%) in r²SCAN+rVV10, 0.18 (21%) in optB88-vdW and 0.27 (30%) in RPBE. These are too few for a pass.", "A lower arrangement may exist. A fragment that is no step's reactant has seldom had such a start.", "Of 161 random states and tops on covered faces, a search twice as long from another seed found one lower by over 0.1 eV for 29 (18%), by 1.12 eV at most, and only a higher one for 25. It found one for 1 of the 2 that had none.", "In 14 random cases with no spin in the narrower cells, VASP's r²SCAN+rVV10 gave the saddles' heights over their two ends within 0.008 eV of this program's on average (1.0% of their mean size), and 0.04 eV at worst."], "outcome": "On the lowest proposed path DFT couldn't converge this step's saddle, so the barrier is only an estimate, which may be too high or too low. The top is no stationary point: DFT relaxed it with its reacting coordinates held where PET-MAD's path was highest, and with springs on any other bond within the adsorbate that was about to part. ", "reaction_energy_eV": {"covered": {"rev-vdW-DF2": -1.08, "r²SCAN+rVV10": -1.39, "optB88-vdW": -0.73, "RPBE": -0.05, "range": "1.34 eV, 165% of their mean size (0.66 eV without RPBE)", "signs": "agree"}, "clean": {"rev-vdW-DF2": -0.73, "r²SCAN+rVV10": -0.85, "optB88-vdW": -0.75, "RPBE": -0.91}}, "in_rev-vdW-DF2": {"apart": {"Si3H8*": "it lies clear of the slab", "H*": "H to 1 Nb and 1 Si", "SiH3SiHSiH3*": "Si to 1 Nb and 2 Si; H to 1 Nb (×2); Si to 1 Nb and 1 Si"}, "at_the_top": {"bonds_to_the_slab_Å": {"Si1–Si(s)": [2.3], "Si1–Nb(s)": [2.83], "H3–Nb(s)": [1.95], "Si5–Si(s)": [2.33, 2.46], "Si5–Nb(s)": [2.62], "H6–Nb(s)": [1.87], "Si8–Nb(s)": [2.6, 2.69], "Si8–Si(s)": [2.77, 2.81], "H9–Nb(s)": [1.86], "H11–Nb(s)": [1.88]}, "own_bonds_Å": {"Si1–H2": 1.49, "Si1–H3": 1.62, "Si1–H4": 1.49, "Si1–Si5": 2.8, "Si5–H7": 1.5, "Si5–Si8": 2.46, "Si8–H9": 1.77, "Si8–H10": 1.51, "Si8–H11": 1.72}, "bader_charge_e": -1.24, "bader_charges_e": {"Si1": 1.55, "Si5": 0.56, "Si8": 1.16}, "work_function_eV": {"the_layer_alone": 3.46, "with_it": 3.65}, "wavenumbers_cm-1": "494i 143 153 186 190 258 271 313 327 343 385 460 472 515 534 569 597 624 637 666 719 918 933 1115 1367 1432 1506 1525 1563 2015 2105 2141 2160", "to_the_nearest_spectators_Å": ["H9–H(l) 2.33", "H11–C(l) 2.44", "H7–H(l) 2.57"], "structure_Å": "Si1 0.00 0.00 1.60; H2 -1.33 0.31 2.19; H3 -0.23 -1.49 1.02; H4 0.92 -0.25 2.75; Si5 -0.78 2.61 0.96; H6 -2.26 1.30 0.39; H7 -1.37 2.79 2.32; Si8 1.47 3.59 0.77; H9 2.97 2.67 0.87; H10 1.70 3.89 2.23; H11 1.66 5.27 0.48; Nb(s) -0.19 -1.28 -0.92; Si(s) 0.74 1.12 -0.26; Nb(s) -1.65 1.69 -1.34; Si(s) -0.85 4.26 -0.69; Nb(s) 1.61 5.17 -1.40; Nb(s) 2.97 2.35 -0.97; H(l) 4.27 3.79 2.46; C(l) 0.78 7.10 1.82; H(l) -3.91 3.15 2.41"}}, "notes": ["Si3H8* is bound differently on the clean face (Si to 2 Nb and 1 Si (×2); H to 1 Nb (×4); Si to 1 Si), so the two faces' values are of unlike states.", "Where a top lies below the reactants or the products, the barrier is only the rise to the higher of those.", "In RPBE the reactant lies above the free molecule at this structure, so barriers and rates from that state mean little there."], "doubts": ["The barrier to getting through the layer from the gas has no estimate here, and may be what limits this step.", "Some of these results are doubtful; see the notes after them."], "notes_on_the_results": {"doubts": ["In rev-vdW-DF2 2 of 5 starts of Si3H8* didn't stay as they were. The lowest of those became SiH3SiH2SiH2* + H*, 0.05 eV above the given state, which may be short-lived.", "On PET-MAD 6 of 56 starts of Si3H8* broke up, so it may split where it reaches the slab, as most of those starts put it in a ready hole in the layer. Its state is only the lowest that stayed whole.", "In rev-vdW-DF2 2 of 5 starts of Si3H8* on the clean face didn't stay as they were. The lowest of those became SiH3SiH2* + SiH2* + H*, 0.49 eV below the given state, which may be short-lived.", "On PET-MAD 33 of 112 starts of Si3H8* on the clean face broke up, so it may split as it lands. Its state is only the lowest that stayed whole.", "SiH3SiHSiH3*, with the layer, moves an atom of the slab by about 0.96 Å, so it doesn't simply lie on the face as that was cut.", "In rev-vdW-DF2 1 of 5 starts of SiH3SiHSiH3* didn't stay as they were. The lowest of those became SiH2SiHSiH2* + 2 H*, 0.01 eV below the given state, which may be short-lived.", "In rev-vdW-DF2 2 of 5 starts of SiH3SiHSiH3* on the clean face didn't stay as they were. The lowest of those became SiH3SiHSiH2* + H*, 0.54 eV below the given state, which may be short-lived.", "The top, with the layer, moves an atom of the slab by about 0.78 Å, so it doesn't simply lie on the face as that was cut."]}, "run_times": ["a search for a fragment's layers with the learned potential PET-MAD (195 atoms): 8,173 s on 16 vCPUs (AMD EPYC).", "anneals by molecular dynamics, and relaxations with a learned potential, and not DFT (141 atoms): 118 s on one shared H100.", "relaxations with a learned potential, and not DFT (141 atoms): 2 s on one shared H100.", "rev-vdW-DF2 relaxation of a slab in our DFT code, 5 runs (141 atoms): 140 to 672 s each on 16 vCPUs (AMD EPYC, Intel Xeon).", "rev-vdW-DF2 single point on a slab in our DFT code, with a search for lower electronic states, 3 runs (141 to 152 atoms): 25 to 523 s each on 16 vCPUs (AMD EPYC, Intel Xeon).", "a search for a fragment's poses with the learned potential PET-MAD (98 atoms): 1,390 s on 16 vCPUs (AMD EPYC).", "a search for a step's saddles with the learned potential PET-MAD, 2 runs (98 to 152 atoms): 2,469 to 4,525 s each on 16 vCPUs (AMD EPYC, Intel Xeon).", "a search for a fragment's poses among spectators with the learned potential PET-MAD (152 atoms): 2,271 s on 16 vCPUs (Intel Xeon).", "rev-vdW-DF2 search for a saddle and its ends in our DFT code, with the learned potential PET-MAD choosing the steps (152 atoms): 721 s on 16 vCPUs (Intel Xeon).", "r²SCAN+rVV10 single point on a slab in our DFT code, with a search for lower electronic states, 2 runs (141 to 152 atoms): 207 to 368 s each on 16 vCPUs (AMD EPYC, Intel Xeon).", "optB88-vdW single point on a slab in our DFT code, with a search for lower electronic states, 2 runs (141 to 152 atoms): 76 to 183 s each on 16 vCPUs (AMD EPYC, Intel Xeon).", "RPBE single point on a slab in our DFT code, with a search for lower electronic states, 2 runs (141 to 152 atoms): 77 to 96 s each on 16 vCPUs (AMD EPYC, Intel Xeon).", "rev-vdW-DF2 force constants of an adsorbate by finite differences in our DFT code, 2 runs (152 atoms): 551 to 1,688 s each on 16 vCPUs (Intel Xeon)."]}